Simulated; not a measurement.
{"formula": "Ca2BiGaO6", "space_group": "P2_1/c", "property": "self-trapping of a carrier as a small polaron", "of": {"carrier": "electron"}, "method": {"name": "r²SCAN supercell at one k-point, searched from several distortions in PBEsol, with the carrier's self-interaction avoided by taking its energy from an orbital of the distorted, neutral cell and its forces from a run with a twentieth of it, and corrected for the cell's size", "program": "VASP 6.6.1, with our DFT code for the permittivities, and pydefect 0.10.1 for the correction", "known_error": "In 34 cases in oxides and halides, of which only three were free holes, it agreed with measurement on whether a carrier traps itself."}, "notes": ["A starting distortion around a single atom was calculated for Bi, and for no other element.", "Only a few of the crystal's bonds and sites were distorted, so a trap elsewhere isn't ruled out.", "The values leave out spin–orbit coupling.", "The remaining notes are on the crystal's structure and ground state.", "The gap in r²SCAN is typically 20 to 30% too narrow, by our tests."], "caution": "Some of these results are doubtful; see the notes after them.", "structure": {"cell": {"a": 5.487, "b": 5.65, "c": 9.539, "beta": 124.71}, "sites": [["Ca", "4e", 0.2663, 0.0554, 0.7512], ["Bi", "2a", 0, 0, 0], ["Ga", "2d", 0.5, 0, 0.5], ["O", "4e", 0.1553, 0.0369, 0.2575], ["O", "4e", 0.2585, 0.6955, 0.0529], ["O", "4e", 0.3626, 0.2083, 0.0536]], "relaxed_in": "r²SCAN", "starting_structure": "a calculated one from the Alexandria database"}, "values": {"trapping_energy_eV": 0.0}, "ground_state": {"method": "r²SCAN", "program": "our DFT code", "energy_above_hull_meV_per_atom": 8, "magnetic_order": "none"}, "notes_on_the_results": {"notes": ["The supercell has 80 atoms, and its images lie 11.0 Å apart. In that cell, at one mean-value k-point, away from Γ, VASP relaxed one starting distortion with PBEsol, in which it never bound the electron, and then that one with r²SCAN. In r²SCAN, at that k-point, the undistorted cell's lowest empty orbital is 66% on O, 22% on Bi and 10% on Ga, counting only what lies within spheres about the atoms, which would miss much of it if it is s-like.", "No self-trapped electron was found. Held on and around one Bi (one with 6 O neighbours), it costs 0.07 eV more than a free electron at the conduction-band bottom, and is on the verge of spreading out. So the trapping energy is given as 0, though that cost is within this method's error. A large polaron, wider than the cell, isn't ruled out."]}, "run_times": {"this_property": ["Our DFT code, r²SCAN single point (20 atoms, 36 k-points): 17 s on 4 vCPUs (Intel Xeon).", "Our DFT code, r²SCAN DFPT Γ-point phonons, permittivity and Born charges with their ground state (20 atoms, 75 k-points, further k-points of its own for the field's response): 2.8 min on 16 vCPUs (Intel Xeon).", "pydefect, finite-size charge corrections: 5 s on 4 vCPUs (AMD EPYC)."]}}